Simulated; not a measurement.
{"property": "capture of carriers at a defect's level", "host": "4H-SiC", "formula": "SiC", "space_group": "P6_3mc", "defect": "Cl on a site of C next to an interstitial H", "symbol": "Cl_C–H_i", "level": "(+1/0)", "lies_on": "the hexagonal site of C", "method": "Every value is calculated by DFT, and not measured, in our plane-wave PAW DFT code. Each is under its method's name: the screened hybrid HSE06; DD-r²SCAN, which is r²SCAN with a share of 1/ε∞ = 0.151 of unscreened exact exchange; the middle-range hybrid HISS; or plain r²SCAN, whose gap is too narrow. The cell has 160 sites, on r²SCAN's lattice, with a shifted 2×2×2 k-mesh and smooth cutoffs centred on 480 eV (HSE06 and HISS) and 510 eV (DD-r²SCAN and r²SCAN). Each charge's start came from a search of many sites, shapes and spins in r²SCAN and HSE06, on an earlier build. HSE06 relaxed those starts. To find two states that a downhill path joins, one charge's structure is then given the other charge and relaxed. Each method relaxed both states at those spins, and followed each along the line through the minima, with closed shells kept unpolarised. Lower electronic states were searched for at both minima's structures, and not at the other points. The points take a looser SCF tolerance than the default, which moved a test's energy by under 0.2 meV. Where the carrier leaves its orbital on the defect, the difference of the two curves is extended as a straight line. Levels have Kumagai and Oba's correction (Phys. Rev. B 89, 195205), and count from that method's own band edges. The ions beyond the cell are added, as a second vibration that a point charge displaces, to the relaxation energies, Huang–Rhys factors, light, barriers and cross-sections. Cross-sections follow Alkauskas, Yan and Van de Walle (Phys. Rev. B 90, 075202), on each method's anharmonic curves. All take HSE06's electron–phonon coupling with the bands within 26 meV of the edge, uncorrected for the cell's charge, and a point charge's Sommerfeld factor at HSE06's harmonic mean mass. That analysis is by our own code. There is no spin–orbit coupling, dispersion term, vibrational entropy or narrowing of the gap by vibrations.", "lab_check": {"result": "This kind missed most of the marks that were set before it was compared with measurements. Only its levels passed. The figures are HSE06's, mostly for Si, Ge and GaN, and no gate oxide or silicon nitride was checked.", "levels": "Passed in HSE06 and DD-r²SCAN, and missed in the other two. 55 of 57 were found, and missed by 0.13 eV on average (10% of the gap), and by up to 0.67. DD-r²SCAN's missed by 0.13, HISS's by 0.18 and r²SCAN's by 0.28. Differences within a host missed by 0.14 eV, which is 90% of their mean size, though those over 0.2 eV had the right sign in 93% of pairs. The only three in oxides (Ga₂O₃ and ZnO) were all about 0.4 eV too shallow (34 to 71% of their depth). HSE06's gaps of GaN and AlN are 8% too narrow, and the other hybrids' 5 to 16% too wide. Oxides' gaps may be further off.", "relaxation_energies": "Missed. 20 were too large by 0.17 eV on average (53% of the measured mean), as an offset and not a factor, and the other hybrids' were larger still. In GaN about 0.07 eV of that comes from how the measured ones are defined. Changes within a host were good to 28%, and those over 0.1 eV had the right sign in 96% of pairs. Ten phonon energies were 37% too low, largely as they leave out the ions beyond the cell.", "light": "Missed. All 16 energies were too low, by 0.45 eV on average (17%; DD-r²SCAN's missed by 12% and HISS's by 11%) and by up to 1.3 in ZnO, though changes over 0.2 eV within a host all had the right sign. Ten widths in GaN were within 11% on average, but their order was unreliable.", "cross_sections": "Missed badly. 30 of 44 got a value. The 16 that release under three times their relaxation energy were off by a median factor of 10, and by up to 10⁵. The other 14 were off by a median factor of about 6,000, and by up to 10¹⁰ or more, nearly all too low, as were all 7 at attractive centres.", "barriers": "Missed. The cross-sections' own had a value for only 11, which missed by 0.02 eV on average, or as much as their size. Of the 16 classical barriers on the curves, 8 were under 0.1 eV, and the rest were 0.12 to 2.3 eV. So a high barrier or a small cross-section here doesn't show that the real capture is slow."}, "known_error": "A random sample, of 69 levels of 25 defects, was repeated in HSE06 in a cell about twice as large, at one k-point. In gaps over 2 eV the levels moved by 0.3% of the gap on average, the relaxation energies by 1.5% of their mean and the barriers by 5% of theirs. In narrower gaps those were 1.3%, 7% and 27%, the last mostly in a few cases. Cross-sections typically moved under twofold, but at worst by over 10⁵ (in Ge). By the later, fuller set of those repeats, about one in nine distances between the minima, and one in seven Huang–Rhys factors, moved by 10% or more. Searching 26 crossings in all coordinates changed their barriers by about 20% of their mean, and lowered 5 by over 0.1 eV. In a small cell, VASP's HSE06 repeated 172 sums of the two relaxation energies to 0.3% of their mean in the wider gaps, and to 0.5% in the narrower. In one more it ended in another electronic state, and was 55% higher. A barrier that rests on an extended curve is rough. Searching 61 defects again, with three times the random moves, found a lower state at 7 of their 183 stable charges (4%).", "definitions": "Q is the mass-weighted distance along the straight line from the higher charge's minimum (x = 0) to the lower's (x = 1). A charge's relaxation energy is its energy at the other's structure above its own minimum. Its phonon energy is from the cell's curvature along Q about that minimum, and its Huang–Rhys factor counts the phonons in its relaxation. A barrier on the curves is the least classical energy at which the two states meet, with the carrier at its band's edge. Tunnelling or a crossing off the line can make a real activation energy far lower, and a repulsive centre's field adds to it. Marcus's is (released − λ)²/4λ, for the mean relaxation energy λ, where the two are within twofold. A capture is inverted if it releases more than the final charge's relaxation energy. Light's energies are vertical ones, between the level and that band's edge. They're given where they lie in the gap and both charges keep the carrier on the defect, and don't show that it glows. A width is at half height, for a Gaussian. It takes one vibration along the line for all those in the cell, and so is narrower than they would give wherever soft and stiff ones both take part. A cross-section is for direct capture by many phonons alone, into one final structure, and is the coefficient over √(3kT/m), with the density-of-states mass. It leaves out capture through excited or hydrogen-like states, other vibrations, Auger capture and light, so a real one can be far larger. The carrier is taken to be in its band, though many oxides trap holes by themselves. A host's atom between the sites, with an empty site beside it, has sometimes just swung aside by about 1 Å, with its bonds whole. A small v is a vacancy.", "notes_with_values_in_HSE06_unless_they_name_another_method": ["Some of these results are doubtful; see the notes after them."], "band_gap_eV": {"HSE06": 3.14, "DD-r²SCAN": 3.5, "HISS": 3.68, "r²SCAN": 2.61}, "level_above_valence_band_eV": {"HSE06": 2.54, "DD-r²SCAN": 2.73, "HISS": 2.96, "r²SCAN": 2.12}, "distance_between_the_minima_u½Å": {"HSE06": 0.95, "DD-r²SCAN": 0.96, "HISS": 0.99, "r²SCAN": 0.91}, "longest_move_of_an_atom_Å": {"HSE06": 0.13, "DD-r²SCAN": 0.12, "HISS": 0.12, "r²SCAN": 0.12}, "part_of_each_relaxation_energy_from_ions_beyond_the_cell_eV": 0.09, "states": [{"charge": 1, "net_spin_μB": 1, "structure_in_HSE06": "One Cl lies on a 4-fold site of C, with 4 Si at 2.22 to 2.49 Å. One H lies between the sites, with 1 Si at 1.47 Å. Those two atoms are 3.93 Å apart.", "relaxation_energy_eV": {"HSE06": 0.47, "DD-r²SCAN": 0.52, "HISS": 0.58, "r²SCAN": 0.42}, "phonon_energy_meV": {"HSE06": 55, "DD-r²SCAN": 59, "HISS": 61, "r²SCAN": 54}, "Huang_Rhys_factor": {"HSE06": 7.7, "DD-r²SCAN": 8.1, "HISS": 8.8, "r²SCAN": 6.9}}, {"charge": 0, "net_spin_μB": 0, "structure_in_HSE06": "One Cl lies on a 4-fold site of C, with 4 Si at 2.21 to 2.62 Å. One H lies between the sites, with 1 Si at 1.48 Å. Those two atoms are 3.93 Å apart. Of the host's other atoms, these have drawn together: Si–Si from 3.08 to 2.50 Å, Si–Si from 3.08 to 2.48 Å and Si–Si from 3.08 to 2.47 Å.", "relaxation_energy_eV": {"HSE06": 0.31, "DD-r²SCAN": 0.37, "HISS": 0.41, "r²SCAN": 0.29}, "phonon_energy_meV": {"HSE06": 54, "DD-r²SCAN": 58, "HISS": 61, "r²SCAN": 52}, "Huang_Rhys_factor": {"HSE06": 4.9, "DD-r²SCAN": 5.5, "HISS": 6.0, "r²SCAN": 4.6}}], "electron_capture": {"reaction": "Cl_C–H_i(+1) + e⁻ → Cl_C–H_i(0)", "centre": "attractive", "energy_released_eV": {"HSE06": 0.6, "DD-r²SCAN": 0.78, "HISS": 0.72, "r²SCAN": 0.49}, "barrier_on_the_curves_eV": {"r²SCAN": 0.06}, "Marcus's_barrier_eV": {"HSE06": 0.03, "DD-r²SCAN": 0.06, "HISS": 0.03, "r²SCAN": 0.01}, "emitted_light_eV": {"HSE06": 0.29, "DD-r²SCAN": 0.41, "HISS": 0.31, "r²SCAN": 0.2}, "its_width_at_0_K_eV": {"DD-r²SCAN": 0.33}, "absorbed_light_that_frees_the_carrier_eV": {"HSE06": 1.07, "DD-r²SCAN": 1.3, "HISS": 1.31, "r²SCAN": 0.91}, "doubts_on_the_cross_section": "With the coupling at Cl_C–H_i(+1) instead, HSE06 gives 1.1e-15 cm². A value over 1.2e-13 cm² passes what s-wave scattering allows at 300 K, so it only shows that the capture is very fast.", "direct_multiphonon_cross_section_at_300_K_cm²": {"HSE06": 1.5e-13, "DD-r²SCAN": 4.3e-14, "HISS": 1.4e-13, "r²SCAN": 3e-13}, "its_range_among_the_hybrids_in_decades": 0.5, "in_HSE06": {"coupling_eV_per_u½Å": 0.19, "coupling_taken_at": "Cl_C–H_i(0)", "Sommerfeld_factor_at_300_K": 9.5, "coefficient_at_300_K_cm³_per_s": 2.9e-06, "cross_section_cm²": {"150 K": 2.6e-13, "450 K": 1.2e-13}, "its_activation_energy_near_300_K_eV": -0.02}}, "hole_capture": {"reaction": "Cl_C–H_i(0) + h⁺ → Cl_C–H_i(+1)", "centre": "neutral", "energy_released_eV": {"HSE06": 2.54, "DD-r²SCAN": 2.73, "HISS": 2.96, "r²SCAN": 2.12}, "barrier_rests_on_an_extended_curve_in": "HSE06, DD-r²SCAN, HISS and r²SCAN", "Marcus's_barrier_eV": {"HSE06": "over 2.5", "DD-r²SCAN": "over 2.5", "HISS": "over 2.5", "r²SCAN": 2.2}, "emitted_light_eV": {"HSE06": 2.07, "DD-r²SCAN": 2.2, "HISS": 2.38, "r²SCAN": 1.7}, "its_width_at_0_K_eV": {"HSE06": 0.46, "DD-r²SCAN": 0.49, "HISS": 0.51, "r²SCAN": 0.44}, "absorbed_light_that_frees_the_carrier_eV": {"HSE06": 2.85, "DD-r²SCAN": 3.09, "HISS": 3.37, "r²SCAN": 2.4}, "doubts_on_the_cross_section": "In HSE06 the capture releases over three times its relaxation energy, where one vibration gives far too little, and other routes usually take over. The coupling along the line is very weak, as it is where symmetry forbids it, so other vibrations, or a band just past the edge, may carry the capture.", "direct_multiphonon_cross_section_at_300_K_cm²": {"HSE06": "under 1e-24", "DD-r²SCAN": "under 1e-24", "HISS": "under 1e-24", "r²SCAN": 1e-24}, "in_HSE06": {"coupling_eV_per_u½Å": 0.0035, "coupling_taken_at": "Cl_C–H_i(+1)", "Sommerfeld_factor_at_300_K": 1.0}}, "agreement_between_methods": {"the_level_lies": {"in the gap's upper half": "HSE06, DD-r²SCAN, HISS and r²SCAN"}, "the_lower_barrier_on_the_curves_is": {"the electron's": "HSE06, DD-r²SCAN, HISS and r²SCAN"}, "the_electron's_capture_is": {"inverted": "HSE06, DD-r²SCAN, HISS and r²SCAN"}, "the_hole's_capture_is": {"inverted": "HSE06, DD-r²SCAN, HISS and r²SCAN"}, "range_of_λ_among_the_hybrids_as_percent_of_its_mean": 24}, "atoms_in_HSE06": {"orbital_that_takes_the_carrier": "By Löwdin's projections at x = 0.5 and one k-point, which can make like atoms differ, it has 31% on Si7 (mostly p), and 22% on the half of the atoms that is furthest from the defect.", "bonds_and_near_distances_that_change_most_Å_from_+1_to_0": ["Si7–Si10 2.628 → 2.474", "Si8–Si7 2.622 → 2.478", "Si9–Si7 2.634 → 2.498", "Si7–Cl1 2.492 → 2.619", "C7–Si10 1.898 → 1.944", "Si8–C8 1.885 → 1.927"], "columns": "atom | place at x = 0, in Å from the defect's middle | move to x = 1, in Å | moments at x = 0 and 1, in μB | Bader charges likewise", "nearest_atoms": ["Cl1 | 0.00 0.00 1.97 | 0.00 0.00 0.01 | 0.02 0.00 | -0.89 -0.89", "H1 | 0.00 0.00 -1.97 | 0.00 0.00 0.01 | 0.00 0.00 | -0.81 -0.81", "Si1 | 0.00 0.00 -0.49 | 0.00 0.00 0.01 | 0.00 0.00 | 2.85 2.84", "Si2 | 1.55 0.89 -2.48 | 0.00 0.00 0.01 | 0.00 0.00 | 2.86 2.86", "Si3 | 0.00 -1.79 -2.48 | 0.00 0.00 0.00 | 0.00 0.00 | 2.86 2.86", "Si4 | -1.55 0.89 -2.49 | 0.00 0.00 0.00 | 0.00 0.00 | 2.86 2.86", "C1 | 0.00 1.81 -3.10 | 0.00 0.00 0.01 | 0.00 0.00 | -2.83 -2.83", "C2 | 1.57 -0.91 -3.10 | 0.00 0.00 0.00 | 0.00 0.00 | -2.83 -2.83", "C3 | -1.57 -0.91 -3.11 | 0.00 0.00 0.00 | 0.00 0.00 | -2.83 -2.83", "Si5 | -1.81 1.05 2.70 | 0.01 0.00 0.00 | 0.01 0.00 | 2.85 2.85", "Si6 | 1.81 1.05 2.71 | -0.01 0.00 -0.01 | 0.01 0.00 | 2.85 2.85", "C4 | 0.00 -1.84 -0.57 | 0.00 0.00 0.00 | 0.00 0.00 | -2.84 -2.84", "C5 | -1.60 0.92 -0.57 | 0.00 0.00 0.00 | 0.00 0.00 | -2.85 -2.85", "C6 | 1.60 0.92 -0.56 | 0.00 0.00 0.00 | 0.00 0.00 | -2.85 -2.85", "Si7 | 0.00 -2.35 2.80 | 0.00 -0.12 0.05 | 0.25 0.00 | 2.45 1.99", "Si8 | 1.53 -4.46 2.60 | -0.05 0.03 0.02 | 0.07 0.00 | 2.84 2.82", "Si9 | -1.54 -4.47 2.60 | 0.04 0.03 0.02 | 0.06 0.00 | 2.85 2.83", "Si10 | 0.00 -3.59 5.12 | 0.00 0.00 -0.07 | 0.07 0.00 | 2.83 2.80", "C7 | 0.00 -3.56 7.02 | 0.00 0.00 -0.02 | 0.01 0.00 | -2.85 -2.85", "C8 | 3.08 -5.33 1.96 | -0.01 0.01 0.01 | 0.01 0.00 | -2.86 -2.85"]}, "curves_in_HSE06": {"columns": "x | Q in u½Å | the cell's energy in eV above its own minimum, of Cl_C–H_i(+1) | of Cl_C–H_i(0). Brackets mark a point that the curve leaves out, as one charge's electrons are changing their state there or before it, and a dash one that wasn't obtained.", "points": ["-3.28 | -3.12 | 2.620 | –", "-2.78 | -2.64 | 1.732 | (2.324)", "-1.54 | -1.47 | 0.494 | (0.995)", "-0.64 | -0.60 | 0.111 | 0.491", "0.00 | 0.00 | 0.000 | 0.225", "0.25 | 0.24 | 0.021 | 0.138", "0.50 | 0.48 | 0.088 | 0.067", "0.75 | 0.71 | 0.206 | 0.018", "1.00 | 0.95 | 0.378 | 0.000", "1.71 | 1.63 | 1.196 | 0.192", "2.22 | 2.11 | 2.115 | 0.636", "2.74 | 2.60 | (3.369) | 1.426", "3.26 | 3.10 | (4.979) | 2.625"]}, "host_crystal": {"primitive_cell_Å": ["3.0779 0.0000 0.0000", "-1.5390 2.6655 0.0000", "0.0000 0.0000 10.0772"], "supercell_matrix": [[0, 4, 0], [2, -1, -1], [-5, -2, 0]], "nearest_image_Å": 12.3, "means_over_directions_in_r²SCAN": {"optical_permittivity": 6.64, "static_permittivity": 10.0, "mean_longitudinal_optical_phonon_meV": 121}, "masses_of_one_band_and_valley_in_HSE06": {"electron": {"density_of_states": 0.35, "harmonic_mean": 0.34}, "hole": {"density_of_states": 1.6, "harmonic_mean": 0.68}}}, "notes_on_the_results": {"notes_with_values_in_HSE06_unless_they_name_another_method": ["This Cl_C–H_i(+1) lies 0.09 eV above the lowest that was found at that charge, which lies on the quasi-cubic site of C. The level between the two charges' lowest states, which needs a change of site, is at 2.63 eV from the valence band's edge.", "In r²SCAN part of the carrier's orbital lies far from the defect's middle, so its values may depend on the cell's size."]}, "run_times": ["HSE06 relaxation and search for lower electronic states in our DFT code, 4 runs (161 atoms): 26 to 31 s each on one H100.", "HSE06 in our DFT code: both charges' relaxations, the points of both curves, and the searches for lower electronic states (161 atoms): 266 s on one H100.", "HSE06 relaxation of the perfect supercell, and band edges in the primitive cell, in our DFT code (160 atoms): 14 s on one H200.", "HSE06 electron–phonon couplings with the band edges in our DFT code (161 atoms): 144 s on one H100.", "DD-r²SCAN in our DFT code: both charges' relaxations, the points of both curves, and the searches for lower electronic states (161 atoms): 304 s on one H100.", "DD-r²SCAN relaxation of the perfect supercell, and band edges in the primitive cell, in our DFT code (160 atoms): 15 s on one H200.", "HISS in our DFT code: both charges' relaxations, the points of both curves, and the searches for lower electronic states (161 atoms): 242 s on one H100.", "HISS relaxation of the perfect supercell, and band edges in the primitive cell, in our DFT code (160 atoms): 38 s on one H200.", "r²SCAN in our DFT code: both charges' relaxations, the points of both curves, and the searches for lower electronic states (161 atoms): 1,144 s on 32 vCPUs (Intel Xeon 6975P-C).", "r²SCAN relaxation of the perfect supercell, and band edges in the primitive cell, in our DFT code (160 atoms): 17 s on 32 vCPUs (AMD EPYC)."]}